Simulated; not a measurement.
{"formula": "LiMg2Ga", "space_group": "Fm-3m", "property": "Seebeck coefficient against doping and temperature", "of": {"carriers": "holes"}, "method": {"name": "Boltzmann equation at a constant relaxation time, on r²SCAN's bands with spin–orbit coupling", "program": "The DFT code and BoltzTraP2 26.3.1", "known_error": "In our tests on six undoped semimetals at 300 K, it had the wrong sign in four, and missed the measured coefficients by 9 to 177 μV/K. In later tests with the DFT code on ScAs and WSi₂, whose bands overlap by over 1 eV, it had the right signs, and missed their small coefficients by up to 7 μV/K. Our only test on a doped crystal whose bands overlap by over 0.1 eV in r²SCAN was Cu₃SbSe₄, which is really a semiconductor, and there it missed measured coefficients by up to 340 μV/K."}, "notes": ["Each mass is that of one parabolic band with as many holes and the same conductivity or Seebeck coefficient. Those are of the holes alone, and count the undoped crystal's own among them.", "While one sign of carrier conducts, the coefficient depends on how the relaxation time changes with energy, and not on its length. The second set of values has scattering in proportion to the density of states, which in doped crystals missed measurements by more, nearly always falling short, and sometimes had the wrong sign. Among undoped semimetals it had the measured sign in CoSi, NbP, NbAs, TaAs and ScAs, but on r²SCAN's bands not in Fe₂VAl.", "Doping only moves the Fermi level in the static crystal's bands, which is crude at 10²¹ per cm³. Phonon drag and polarons are left out, and whether the crystal can be so doped or so heated isn't calculated."], "caution": "Some of these results are doubtful; see the notes after them.", "structure": {"cell": {"a": 6.616}, "sites": [["Li", "4a", 0, 0, 0], ["Mg", "8c", 0.25, 0.25, 0.25], ["Ga", "4b", 0.5, 0.5, 0.5]], "relaxed_in": "r²SCAN", "starting_structure": "a measured one from the Crystallography Open Database"}, "values": {"net_doping_per_cm3": [1e+18, 1e+19, 1e+20, 1e+21], "seebeck_coefficient_microvolt_per_K": {"300 K": [-1, -1, -1, 3], "600 K": [-2, -2, -1, 5], "900 K": [-3, -2, -1, 8]}, "seebeck_coefficient_with_scattering_by_density_of_states_microvolt_per_K": {"300 K": [6, 6, 7, 9], "600 K": [11, 12, 12, 18], "900 K": [15, 15, 16, 25]}, "conductivity_over_relaxation_time_1e18_per_ohm_m_s": {"300 K": [290, 290, 290, 290], "600 K": [290, 290, 290, 300], "900 K": [300, 300, 300, 310]}, "undoped_seebeck_coefficient_microvolt_per_K": {"300 K": -1, "600 K": -2, "900 K": -3}, "undoped_seebeck_coefficient_with_scattering_by_density_of_states_microvolt_per_K": {"300 K": 6, "600 K": 11, "900 K": 15}, "undoped_conductivity_over_relaxation_time_1e18_per_ohm_m_s": {"300 K": 290, "600 K": 290, "900 K": 300}, "undoped_carriers_of_each_sign_per_cm3": {"300 K": 1.4e+21, "600 K": 1.4e+21, "900 K": 1.5e+21}, "fermi_level_below_the_valence_band_top_eV": {"300 K": [0.35, 0.36, 0.36, 0.44], "600 K": [0.36, 0.36, 0.37, 0.44], "900 K": [0.36, 0.36, 0.37, 0.45]}, "conductivity_mass_in_electron_masses": {"300 K": [0.22, 0.22, 0.22, 0.24], "600 K": [0.22, 0.22, 0.23, 0.24], "900 K": [0.23, 0.23, 0.23, 0.25]}, "seebeck_mass_in_electron_masses": {"300 K": [0.9, 0.9, 0.9, 0.89], "600 K": [0.93, 0.93, 0.93, 0.92], "900 K": [0.96, 0.96, 0.96, 0.96]}, "highest_power_factor_over_relaxation_time_1e10_W_per_m_K2_s": {"300 K": 0.2, "600 K": 0.88, "900 K": 2.2}, "doping_at_that_power_factor_per_cm3": {"300 K": 1e+21, "600 K": 1e+21, "900 K": 1e+21}, "seebeck_coefficient_at_that_power_factor_microvolt_per_K": {"300 K": 3, "600 K": 5, "900 K": 8}, "overlap_of_these_bands_eV": 0.76}, "ground_state": {"method": "r²SCAN", "program": "dft", "energy_above_hull_meV_per_atom": 3, "magnetic_order": "none"}, "notes_on_the_results": {"notes": ["The undoped crystal's own electrons and holes change the coefficient by 10 μV/K or more up to 10²¹ per cm³ at 300 K, up to 10²¹ at 600 K and up to 10²¹ at 900 K, and the second set's often at heavier doping and lower temperature too. Those values, of which some even have their sign reversed, hang on the overlap, and on giving electrons and holes the same relaxation time. r²SCAN can close a real gap. HSE06 gives these bands no gap.", "The bands have an overlap of 0.76 eV, against an overlap of 0.71 eV without spin–orbit coupling. A narrow gap or an overlap can change much with the method, and these results with it.", "Within 0.3 eV of their top, the valence bands have maxima at a point near k = (0.22, 0.22, 0) (12 valleys), at Γ (one valley, 0.09 eV lower) and at Γ (one valley, 0.20 eV lower). Here k is in the reciprocal axes of the conventional cell. Valleys with a barrier of under 15 meV between them count as one.", "BoltzTraP2 interpolated the bands from 630 k-points that symmetry leaves distinct, and misses further points in and around the overlap by about 3 meV.", "If the real crystal has a gap, even HSE06 may leave it too narrow or closed, since the structure was relaxed without one, which can move the bonds that set it.", "The undoped values hang on the overlap, and the coefficient above all on the assumption that electrons and holes have the same relaxation time. At 300, 600 and 900 K the two sets disagree even in its sign, so the bands alone don't settle it.", "The highest power factor is sought among the dopings of 10¹⁷ to 10²¹ per cm³ that give the coefficient the carriers' own sign, and leave the Fermi level within 0.5 eV of the overlap. At 300, 600 and 900 K it is still rising at one of those limits. At 300, 600 and 900 K its coefficient is under 100 μV/K in size, so the carriers' own conduction of heat would leave a poor thermoelectric."]}, "run_times": {"this_property": ["r²SCAN+SOC single point with band energies (4 atoms, 9×9×9 k-mesh, bands at 29 k-points): 10 s on 4 vCPUs (AMD EPYC).", "r²SCAN+SOC single point with band energies, 3 runs (4 atoms, 9×9×9 k-mesh): from 6 s (bands at 145 k-points) to 7 s (bands at 246 k-points) on 16 vCPUs (AMD EPYC), summing to 19 s.", "BoltzTraP2, band interpolation and Boltzmann transport (4 atoms, 6 bands, 630 irreducible k-points): 35 s on 4 vCPUs (Intel Xeon).", "BoltzTraP2, band interpolation and search for valleys (4 atoms, 6 bands, 630 irreducible k-points): 40 s on 4 vCPUs (Intel Xeon).", "Together these used 11 vCPU-minutes."]}}